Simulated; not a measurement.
{"property": "capture of carriers at a defect's level", "host": "wurtzite AlN", "formula": "AlN", "space_group": "P6_3mc", "defect": "B on a site of Al next to Y on a site of Al", "symbol": "B_Al–Y_Al", "level": "(0/-1)", "series": ["Capture at the levels of B_Al–Y_Al in wurtzite AlN", "Capture at the (0/-1) level of B_Al in wurtzite AlN, alone and with a neighbouring defect", "Capture at the (0/-1) level of Y_Al in wurtzite AlN, alone and with a neighbouring defect"], "method": "Every value is calculated by DFT, and not measured, in our plane-wave PAW DFT code. Each is under its method's name: the screened hybrid HSE06; DD-r²SCAN, which is r²SCAN with a share of 1/ε∞ = 0.236 of unscreened exact exchange; the middle-range hybrid HISS; or plain r²SCAN, whose gap is too narrow. The cell has 160 sites, on r²SCAN's lattice, with one mean-value k-point and smooth cutoffs centred on 480 eV (HSE06 and HISS) and 510 eV (DD-r²SCAN and r²SCAN). Each charge's start came from a search of many sites, shapes and spins in r²SCAN and HSE06, on an earlier build. HSE06 relaxed those starts. To find two states that a downhill path joins, one charge's structure is then given the other charge and relaxed. Each method relaxed both states at those spins, and followed each along the line through the minima, with closed shells kept unpolarised. Lower electronic states were searched for at both minima's structures, and not at the other points. The points take a looser SCF tolerance than the default, which moved a test's energy by under 0.2 meV. Where the carrier leaves its orbital on the defect, the difference of the two curves is extended as a straight line. Levels have Kumagai and Oba's correction (Phys. Rev. B 89, 195205), and count from that method's own band edges. The ions beyond the cell are added, as a second vibration that a point charge displaces, to the relaxation energies, Huang–Rhys factors, light, barriers and cross-sections. Cross-sections follow Alkauskas, Yan and Van de Walle (Phys. Rev. B 90, 075202), on each method's anharmonic curves. All take HSE06's electron–phonon coupling with the bands within 26 meV of the edge, uncorrected for the cell's charge, and a point charge's Sommerfeld factor at HSE06's harmonic mean mass. That analysis is by our own code. There is no spin–orbit coupling, dispersion term, vibrational entropy or narrowing of the gap by vibrations.", "lab_check": {"result": "This kind missed most of the marks that were set before it was compared with measurements. Only its levels passed. The figures are HSE06's, mostly for Si, Ge and GaN, and no gate oxide or silicon nitride was checked.", "levels": "Passed in HSE06 and DD-r²SCAN, and missed in the other two. 55 of 57 were found, and missed by 0.13 eV on average (10% of the gap), and by up to 0.67. DD-r²SCAN's missed by 0.13, HISS's by 0.18 and r²SCAN's by 0.28. Differences within a host missed by 0.14 eV, which is 90% of their mean size, though those over 0.2 eV had the right sign in 93% of pairs. The only three in oxides (Ga₂O₃ and ZnO) were all about 0.4 eV too shallow (34 to 71% of their depth). HSE06's gaps of GaN and AlN are 8% too narrow, and the other hybrids' 5 to 16% too wide. Oxides' gaps may be further off.", "relaxation_energies": "Missed. 20 were too large by 0.17 eV on average (53% of the measured mean), as an offset and not a factor, and the other hybrids' were larger still. In GaN about 0.07 eV of that comes from how the measured ones are defined. Changes within a host were good to 28%, and those over 0.1 eV had the right sign in 96% of pairs. Ten phonon energies were 37% too low, largely as they leave out the ions beyond the cell.", "light": "Missed. All 16 energies were too low, by 0.45 eV on average (17%; DD-r²SCAN's missed by 12% and HISS's by 11%) and by up to 1.3 in ZnO, though changes over 0.2 eV within a host all had the right sign. Ten widths in GaN were within 11% on average, but their order was unreliable.", "cross_sections": "Missed badly. 30 of 44 got a value. The 16 that release under three times their relaxation energy were off by a median factor of 10, and by up to 10⁵. The other 14 were off by a median factor of about 6,000, and by up to 10¹⁰ or more, nearly all too low, as were all 7 at attractive centres.", "barriers": "Missed. The cross-sections' own had a value for only 11, which missed by 0.02 eV on average, or as much as their size. Of the 16 classical barriers on the curves, 8 were under 0.1 eV, and the rest were 0.12 to 2.3 eV. So a high barrier or a small cross-section here doesn't show that the real capture is slow."}, "known_error": "A random sample, of 69 levels of 25 defects, was repeated in HSE06 in a cell about twice as large, at one k-point. In gaps over 2 eV the levels moved by 0.3% of the gap on average, the relaxation energies by 1.5% of their mean and the barriers by 5% of theirs. In narrower gaps those were 1.3%, 7% and 27%, the last mostly in a few cases. Cross-sections typically moved under twofold, but at worst by over 10⁵ (in Ge). By the later, fuller set of those repeats, about one in nine distances between the minima, and one in seven Huang–Rhys factors, moved by 10% or more. Searching 26 crossings in all coordinates changed their barriers by about 20% of their mean, and lowered 5 by over 0.1 eV. In a small cell, VASP's HSE06 repeated 172 sums of the two relaxation energies to 0.3% of their mean in the wider gaps, and to 0.5% in the narrower. In one more it ended in another electronic state, and was 55% higher. A barrier that rests on an extended curve is rough. Searching 61 defects again, with three times the random moves, found a lower state at 7 of their 183 stable charges (4%).", "definitions": "Q is the mass-weighted distance along the straight line from the higher charge's minimum (x = 0) to the lower's (x = 1). A charge's relaxation energy is its energy at the other's structure above its own minimum. Its phonon energy is from the cell's curvature along Q about that minimum, and its Huang–Rhys factor counts the phonons in its relaxation. A barrier on the curves is the least classical energy at which the two states meet, with the carrier at its band's edge. Tunnelling or a crossing off the line can make a real activation energy far lower, and a repulsive centre's field adds to it. Marcus's is (released − λ)²/4λ, for the mean relaxation energy λ, where the two are within twofold. A capture is inverted if it releases more than the final charge's relaxation energy. Light's energies are vertical ones, between the level and that band's edge. They're given where they lie in the gap and both charges keep the carrier on the defect, and don't show that it glows. A width is at half height, for a Gaussian. It takes one vibration along the line for all those in the cell, and so is narrower than they would give wherever soft and stiff ones both take part. A cross-section is for direct capture by many phonons alone, into one final structure, and is the coefficient over √(3kT/m), with the density-of-states mass. It leaves out capture through excited or hydrogen-like states, other vibrations, Auger capture and light, so a real one can be far larger. The carrier is taken to be in its band, though many oxides trap holes by themselves. A host's atom between the sites, with an empty site beside it, has sometimes just swung aside by about 1 Å, with its bonds whole. A small v is a vacancy.", "notes_with_values_in_HSE06_unless_they_name_another_method": ["Some of these results are doubtful; see the notes after them."], "band_gap_eV": {"HSE06": 5.59, "DD-r²SCAN": 6.65, "HISS": 6.62, "r²SCAN": 4.91}, "level_above_valence_band_eV": {"HSE06": 5.49, "DD-r²SCAN": 5.97, "HISS": 6.05, "r²SCAN": 4.85}, "distance_between_the_minima_u½Å": {"HSE06": 1.65, "DD-r²SCAN": 1.62, "HISS": 1.6, "r²SCAN": 1.65}, "longest_move_of_an_atom_Å": {"HSE06": 0.29, "DD-r²SCAN": 0.29, "HISS": 0.28, "r²SCAN": 0.3}, "part_of_each_relaxation_energy_from_ions_beyond_the_cell_eV": 0.2, "states": [{"charge": 0, "net_spin_μB": 0, "structure_in_HSE06": "One Y lies 0.33 Å from a 4-fold site of Al, with 5 N at 2.15 to 2.67 Å. One B lies 0.57 Å from a 4-fold site of Al, with 3 N at 1.47 to 1.54 Å. Those two atoms are 3.04 Å apart.", "relaxation_energy_eV": {"HSE06": 1.47, "DD-r²SCAN": 1.61, "HISS": 1.63, "r²SCAN": 1.47}, "phonon_energy_meV": {"HSE06": 60, "DD-r²SCAN": 65, "HISS": 66, "r²SCAN": 60}, "Huang_Rhys_factor": {"HSE06": 23.0, "DD-r²SCAN": 24.0, "HISS": 23.0, "r²SCAN": 23.0}}, {"charge": -1, "net_spin_μB": 1, "structure_in_HSE06": "One Y lies 0.39 Å from a 4-fold site of Al, with 5 N at 2.16 to 2.62 Å. One B lies 0.86 Å from a 4-fold site of Al, with 3 N at 1.52 to 1.59 Å and 2 Al at 2.38 to 2.40 Å. Those two atoms are 3.17 Å apart.", "relaxation_energy_eV": {"HSE06": 0.83, "DD-r²SCAN": 1.02, "HISS": 0.99, "r²SCAN": 0.87}, "phonon_energy_meV": {"HSE06": 58, "DD-r²SCAN": 64, "HISS": 65, "r²SCAN": 59}, "Huang_Rhys_factor": {"HSE06": 13.0, "DD-r²SCAN": 15.0, "HISS": 14.0, "r²SCAN": 13.0}}], "electron_capture": {"reaction": "B_Al–Y_Al(0) + e⁻ → B_Al–Y_Al(-1)", "centre": "neutral", "energy_released_eV": {"HSE06": 0.11, "DD-r²SCAN": 0.68, "HISS": 0.57, "r²SCAN": 0.05}, "barrier_rests_on_an_extended_curve_in": "HISS", "barrier_on_the_curves_eV": {"DD-r²SCAN": 0.05, "HISS": 0.09}, "Marcus's_barrier_eV": {"HSE06": 0.24, "DD-r²SCAN": 0.08, "HISS": 0.11, "r²SCAN": 0.27}, "absorbed_light_that_frees_the_carrier_eV": {"HSE06": 1.57, "DD-r²SCAN": 2.29, "HISS": 2.21, "r²SCAN": 1.52}, "direct_multiphonon_cross_section_at_300_K_cm²": {"HSE06": 2.3e-18, "DD-r²SCAN": 3.4e-15, "HISS": 9.3e-16, "r²SCAN": 5.6e-19}, "its_range_among_the_hybrids_in_decades": 3.2, "in_HSE06": {"coupling_eV_per_u½Å": 0.065, "coupling_taken_at": "B_Al–Y_Al(-1)", "Sommerfeld_factor_at_300_K": 1.0, "coefficient_at_300_K_cm³_per_s": 4.9e-11, "cross_section_cm²": {"150 K": 1.5e-19, "450 K": 1.4e-17}, "its_activation_energy_near_300_K_eV": 0.12}}, "hole_capture": {"reaction": "B_Al–Y_Al(-1) + h⁺ → B_Al–Y_Al(0)", "centre": "attractive", "energy_released_eV": {"HSE06": 5.49, "DD-r²SCAN": 5.97, "HISS": 6.05, "r²SCAN": 4.85}, "barrier_on_the_curves_eV": {"HSE06": "over 2.5", "DD-r²SCAN": "over 2.5", "HISS": "over 2.5", "r²SCAN": "over 2.5"}, "Marcus's_barrier_eV": {"HSE06": "over 2.5", "DD-r²SCAN": "over 2.5", "HISS": "over 2.5", "r²SCAN": "over 2.5"}, "emitted_light_eV": {"HSE06": 4.02, "DD-r²SCAN": 4.36, "HISS": 4.41, "r²SCAN": 3.38}, "its_width_at_0_K_eV": {"HSE06": 0.79, "DD-r²SCAN": 0.84, "HISS": 0.85, "r²SCAN": 0.78}, "doubts_on_the_cross_section": "In HSE06 the capture releases over three times its relaxation energy, where one vibration gives far too little, and other routes usually take over. An attractive centre often captures much faster through its hydrogen-like states.", "direct_multiphonon_cross_section_at_300_K_cm²": {"HSE06": "under 1e-24", "DD-r²SCAN": "under 1e-24", "HISS": "under 1e-24", "r²SCAN": "under 1e-24"}, "in_HSE06": {"coupling_eV_per_u½Å": 0.01, "coupling_taken_at": "B_Al–Y_Al(-1)", "Sommerfeld_factor_at_300_K": 16.0}}, "agreement_between_methods": {"the_level_lies": {"in the gap's upper half": "HSE06, DD-r²SCAN, HISS and r²SCAN"}, "the_lower_barrier_on_the_curves_is": {"the electron's": "HSE06, DD-r²SCAN, HISS and r²SCAN"}, "the_electron's_capture_is": {"not inverted": "HSE06, DD-r²SCAN, HISS and r²SCAN"}, "the_hole's_capture_is": {"inverted": "HSE06, DD-r²SCAN, HISS and r²SCAN"}, "range_of_λ_among_the_hybrids_as_percent_of_its_mean": 13}, "atoms_in_HSE06": {"orbital_that_takes_the_carrier": "By Löwdin's projections at x = 0.5 and one k-point, which can make like atoms differ, it has 39% on B1 (mostly p), 6% on Y1 (mostly d), 6% on Al1 (mostly p) and 6% on Al2 (mostly p), and 4% on the half of the atoms that is furthest from the defect.", "bonds_and_near_distances_that_change_most_Å_from_0_to_-1": ["Al1–B1 2.672 → 2.380", "Al2–B1 2.682 → 2.395", "N7–Y1 2.671 → 2.619", "Al2–N9 1.873 → 1.925", "N1–B1 1.472 → 1.524", "Al3–N3 1.971 → 1.919"], "columns": "atom | place at x = 0, in Å from the defect's middle | move to x = 1, in Å | moments at x = 0 and 1, in μB | Bader charges likewise", "nearest_atoms": ["Y1 | -0.97 0.56 1.03 | -0.01 0.00 -0.07 | 0.00 0.03 | 2.03 2.03", "B1 | 0.97 -0.56 -1.03 | 0.24 -0.14 0.08 | 0.00 0.30 | 2.23 1.65", "N1 | 0.87 -0.51 0.44 | -0.01 0.00 0.08 | 0.00 0.06 | -2.34 -2.33", "N2 | 1.94 0.44 -1.69 | 0.02 0.04 -0.01 | 0.00 0.06 | -2.42 -2.44", "N3 | 0.59 -1.91 -1.69 | -0.02 -0.04 -0.01 | 0.00 0.06 | -2.42 -2.45", "N4 | -2.85 -0.41 0.66 | -0.02 -0.01 -0.01 | 0.00 0.00 | -2.35 -2.36", "N5 | -1.08 2.69 0.66 | 0.00 0.03 -0.01 | 0.00 0.00 | -2.35 -2.36", "N6 | -1.06 0.60 3.32 | 0.00 0.00 -0.03 | 0.00 0.00 | -2.38 -2.39", "N7 | -1.19 0.69 -1.63 | -0.09 0.05 -0.01 | 0.00 0.00 | -2.36 -2.39", "Al1 | 3.63 -0.32 -1.14 | -0.06 -0.05 0.02 | 0.00 0.09 | 2.48 2.47", "Al2 | 2.10 -2.99 -1.14 | 0.01 0.08 0.02 | 0.00 0.09 | 2.48 2.47", "Al3 | -1.04 -2.89 -1.15 | 0.01 0.01 0.00 | 0.00 0.02 | 2.48 2.48", "N8 | 3.63 -2.10 -1.74 | 0.06 -0.04 -0.05 | 0.00 0.05 | -2.48 -2.51", "N9 | 2.05 -4.76 -1.75 | 0.01 0.02 0.01 | 0.00 0.00 | -2.48 -2.48"]}, "curves_in_HSE06": {"columns": "x | Q in u½Å | the cell's energy in eV above its own minimum, of B_Al–Y_Al(0) | of B_Al–Y_Al(-1). Brackets mark a point that the curve leaves out, as one charge's electrons are changing their state there or before it, and a dash one that wasn't obtained.", "points": ["-1.67 | -2.75 | 2.582 | –", "-1.18 | -1.95 | 1.374 | –", "-0.74 | -1.23 | 0.578 | –", "-0.34 | -0.56 | 0.129 | (0.822)", "0.00 | 0.00 | 0.000 | (0.633)", "0.25 | 0.41 | 0.074 | 0.431", "0.50 | 0.82 | 0.304 | 0.221", "0.75 | 1.24 | 0.699 | 0.062", "1.00 | 1.65 | 1.265 | 0.000", "1.39 | 2.28 | 2.476 | 0.184", "1.68 | 2.78 | 3.690 | 0.621", "2.00 | 3.30 | 5.240 | 1.413", "2.33 | 3.85 | 7.096 | 2.608"]}, "host_crystal": {"primitive_cell_Å": ["3.1071 0.0000 0.0000", "-1.5536 2.6908 0.0000", "0.0000 0.0000 4.9789"], "supercell_matrix": [[-4, 0, 0], [1, -2, 2], [2, 5, 0]], "nearest_image_Å": 12.4, "means_over_directions_in_r²SCAN": {"optical_permittivity": 4.24, "static_permittivity": 8.23, "mean_longitudinal_optical_phonon_meV": 113}, "masses_of_one_band_and_valley_in_HSE06": {"electron": {"density_of_states": 0.3, "harmonic_mean": 0.3}, "hole": {"density_of_states": 1.6, "harmonic_mean": 0.64}}}, "notes_on_the_results": {"notes_with_values_in_HSE06_unless_they_name_another_method": ["In HSE06 and HISS the carrier changes its orbital on the defect between the minima. The curves keep to one orbital, so barriers beyond that change are less sure."]}, "run_times": ["HSE06 relaxation and search for lower electronic states in our DFT code, 3 runs (160 atoms): 18 to 24 s each on one H100.", "HSE06 in our DFT code: both charges' relaxations, the points of both curves, and the searches for lower electronic states (160 atoms): 130 s on one H100.", "HSE06 relaxation of the perfect supercell, and band edges in the primitive cell, in our DFT code (160 atoms): 16 s on one H200.", "HSE06 electron–phonon couplings with the band edges in our DFT code (160 atoms): 86 s on one H100.", "DD-r²SCAN in our DFT code: both charges' relaxations, the points of both curves, and the searches for lower electronic states (160 atoms): 141 s on one H100.", "DD-r²SCAN relaxation of the perfect supercell, and band edges in the primitive cell, in our DFT code (160 atoms): 17 s on one H200.", "HISS in our DFT code: both charges' relaxations, the points of both curves, and the searches for lower electronic states (160 atoms): 189 s on one H100.", "HISS relaxation of the perfect supercell, and band edges in the primitive cell, in our DFT code (160 atoms): 34 s on one H200.", "r²SCAN in our DFT code: both charges' relaxations, the points of both curves, and the searches for lower electronic states (160 atoms): 414 s on 32 vCPUs (Intel Xeon 6975P-C).", "r²SCAN relaxation of the perfect supercell, and band edges in the primitive cell, in our DFT code (160 atoms): 12 s on one H200."]}